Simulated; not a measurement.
{"formula": "SrAlF5", "space_group": "P2_1/c", "property": "orbital make-up of the electronic states", "method": {"name": "r²SCAN, with Löwdin's projections of the states", "program": "our DFT code", "known_error": "In our tests on 61 crystals, our DFT code and VASP agreed within 0.05 eV on a centre and 1 point on a share nine times in ten, but another choice of orbitals often changes a share by 10 to 60% of itself, and typically moves a centre by 0.1 eV, or by 0.3 for an early metal's d and 0.7 for a metal's p."}, "notes": ["Our DFT code projects the states on free atoms' orbitals, made orthogonal by Löwdin's method, and our own script averages over energy, so counts and shares are approximate.", "A shell's centre is the mean energy of the middle 80% of its filled states, over all its element's atoms, and its marks are the means around their 10% and 90% points. Its count includes its share of the bonds, so a formally empty shell has one too.", "What a shell has below the lowest energy that is counted, as in the 2s bands of N, O and F, is left out, so its count can be short.", "Energies are from the valence-band top, and states are counted down to −12 eV. A shell may have gaps between its marks, so its centre is a mean and needn't be a level. Weight in a distant band can pull a mark far out, and the centre too.", "The shares of the highest filled and the lowest empty state are means over any states that are degenerate with them. Those within 0.3 eV can differ, since a flatter band nearby can outweigh that state.", "The empty d shell of Sr is projected on for the shares, and not for the counts.", "The d shell of Sr is wide enough to take in part of the neighbours' states, so its weight in the filled states can be too high.", "The remaining notes are on the crystal's structure and ground state.", "The gap of a halide in r²SCAN is typically 25 to 35% too narrow, by our tests."], "caution": "Some of these results are doubtful; see the notes after them.", "values": {"filled_shells": {"Al 3p": {"electrons_per_atom": 0.5, "centre_eV": -3.0, "lower_mark_eV": -4.3, "upper_mark_eV": -1.6}, "F 2p": {"electrons_per_atom": 5.7, "centre_eV": -1.59, "lower_mark_eV": -3.5, "upper_mark_eV": -0.3}}, "shares_within_0.3_eV_of_the_valence_band_top_percent": {"F 2p": 99, "the rest": 1}, "shares_within_0.3_eV_of_the_conduction_band_bottom_percent": {"Sr 4d": 5, "F 2p": 2, "Al 3p": 1, "the rest": 92}, "shares_of_the_highest_filled_state_percent": {"F 2p": 99}, "shares_of_the_lowest_empty_state_percent": {"Sr 4d": 4, "the rest": 96}}, "structure": {"cell": {"a": 8.93, "b": 7.446, "c": 13.425, "beta": 127.51}, "sites": [["Sr", "4e", 0.1752, 0.2183, 0.3595], ["Sr", "4e", 0.2642, 0.7202, 0.5395], ["Al", "4e", 0.2961, 0.206, 0.6641], ["Al", "4e", 0.3052, 0.6962, 0.3133], ["F", "4e", 0.0747, 0.2142, 0.6367], ["F", "4e", 0.1179, 0.7303, 0.1507], ["F", "4e", 0.1517, 0.5616, 0.3314], ["F", "4e", 0.2226, 0.611, 0.8489], ["F", "4e", 0.2295, 0.0511, 0.5428], ["F", "4e", 0.2392, 0.1111, 0.0604], ["F", "4e", 0.3704, 0.0122, 0.7757], ["F", "4e", 0.3978, 0.1628, 0.3023], ["F", "4e", 0.458, 0.6901, 0.7865], ["F", "4e", 0.4906, 0.6811, 0.4766]], "relaxed_in": "r²SCAN", "starting_structure": "a measured one from the Crystallography Open Database"}, "ground_state": {"method": "r²SCAN", "program": "our DFT code", "energy_above_hull_meV_per_atom": 0, "magnetic_order": "none"}, "notes_on_the_results": {"notes": ["The rest of the states lies in shells that aren't named, such as most elements' outer s, or in no orbital, as between the atoms. At the conduction-band bottom it is so large that the named shells are a poor description. Most metals' empty p shells aren't projected on, so their neighbours' counts and shares take in part of that weight."]}, "run_times": {"this_property": ["Our DFT code, r²SCAN single point with density of states, 2 runs (56 atoms, 36 k-points, 336-point k-mesh for the density of states): 3.3 to 3.8 min each on 16 vCPUs (AMD EPYC).", "Of these, the runs added for the analysis of the shells (methods run: r²SCAN) used 53 vCPU-minutes.", "Of these, the runs added for the analysis of the band edges (methods run: r²SCAN) used 61 vCPU-minutes.", "A calculation may also rest on runs that weren't added for it."]}}